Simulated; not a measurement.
{"formula": "K3NpO4(O2)", "space_group": "P2_1/c", "property": "lattice thermal conductivity", "of": {"temperature_K": 600}, "method": {"name": "the phonons' Boltzmann equation with three-phonon, four-phonon and isotope scattering, and wave-like tunnelling between branches, on forces from r²SCAN", "program": "The DFT code, phono3py 4.13 and FourPhonon 1.3, with our own scripts for the force constants", "known_error": "In our tests near 300 K, some in PBEsol, crystals that were too anharmonic for this method or had imaginary modes came out at 0.3 to 4 times the measured value."}, "notes": ["The crystal is taken as perfectly ordered, and any mixing of its elements on one kind of site, as in a solid solution, would usually lower the conductivity, and greatly if their masses differ widely.", "An element's sites are numbered in the order in which the structure lists them.", "Np is taken as one isotope, and the defects that radioactive decay leaves in a real crystal, which lower its conductivity, are left out.", "Wavevectors q are in the reciprocal axes of the conventional cell.", "The vibrations are calculated without spin–orbit coupling, which can shift them with such heavy atoms.", "We haven't tested the vibrations of any compound of Np, Pu, Am or Cm against measurement.", "The remaining notes are on the crystal's structure and ground state.", "Where empty 5f levels set the gap, that in r²SCAN can be far narrower than a hybrid functional's, and we haven't tested it against measurement."], "caution": "Some of these results are doubtful; see the notes after them.", "structure": {"cell": {"a": 5.374, "b": 6.542, "c": 10.989, "beta": 118.33}, "sites": [["K", "2a", 0, 0, 0], ["K", "4e", 0.2683, 0.0434, 0.7645], ["Np", "2d", 0.5, 0, 0.5], ["O", "4e", 0.0861, 0.5884, 0.0046], ["O", "4e", 0.2913, 0.0309, 0.3012], ["O", "4e", 0.4731, 0.2162, 0.0194]], "relaxed_in": "r²SCAN", "starting_structure": "a calculated one from the Alexandria database"}, "values": {"conductivity_W_per_m_K": null}, "ground_state": {"method": "r²SCAN", "program": "dft", "energy_above_hull_meV_per_atom": 40, "magnetic_order": "none"}, "notes_on_the_results": {"notes": ["The conductivity isn't settled, since at 600 K the calculated widths of its phonons are on average 13.9% of their frequencies, and we trust this perturbation theory only up to 8%. Without four-phonon scattering, whose calculated rates are unsure once they are so high, the mean width would be 8.1%. The fitted force constants give no imaginary phonon.", "The solution itself came to 0.82 W/(m K), as a mean over directions. That and the figures below may be far off, and count as no values. In our tests, crystals that were too anharmonic mostly came out at 0.4 to 0.9 times their measured conductivities, but CuI at 4 times. The force constants were fitted to the forces in 70 randomly displaced supercells, with Born charges found by perturbation theory with r²SCAN.", "By direction, the solution came to 0.79 W/(m K) along a, 0.92 along b and 0.76 along c.", "The heat capacity is 2.31 MJ/(m³ K). In displacements as large as classical thermal motion's, the cubic forces are 26% of the harmonic ones. The strongest bonds set that figure, which says little of a loosely held atom. Over all the modes, most of which carry little heat, the phonons' widths are on average 13.9% of their frequencies, and would be 8.1% without four-phonon scattering. Four-phonon collisions make 31% of the scattering of those that carry the heat.", "Half of the heat is carried by phonons below 46 cm⁻¹, and nine tenths below 660, in a spectrum that reaches 884 and whose widest gap runs from 404 to 498. Half is carried by free paths of over 2.4 nm, in modes that hold 1.5% of the heat capacity. Half is carried by phonons that are faster than 2.1 km/s, and half by those that live longer than 1.3 ps. These medians follow whichever modes still carry the heat, so more scattering can raise them.", "By frequency, in steps of 100 cm⁻¹ from zero, the shares of the heat are 70, 5, 1, 5, 0, 7, 5 and 8%. By branch, counted from the lowest at each wavevector, the first 6 carry 17, 21, 18, 4, 4 and 1%, and the other 54 together 34%.", "These are the 8 modes with the largest shares of the heat on this mesh of 315 wavevectors, each with its number of equivalent wavevectors, its frequency, speed and lifetime, and their joint share: branch 2 at q = (0, 0, 1/5), ×2, 17 cm⁻¹, 2.4 km/s, 20 ps, 3.0%; branch 3 at q = (1/9, 0, 0), ×2, 31 cm⁻¹, 3.8 km/s, 5.8 ps, 2.5%; branch 3 at q = (0, 1/7, 0), ×2, 30 cm⁻¹, 3.9 km/s, 4.9 ps, 2.4%; branch 3 at q = (1/9, 0, −1/5), ×2, 28 cm⁻¹, 3.5 km/s, 6.3 ps, 2.3%; branch 1 at q = (0, 0, 1/5), ×2, 15 cm⁻¹, 2.2 km/s, 17 ps, 2.2%; branch 2 at q = (0, 1/7, 0), ×2, 17 cm⁻¹, 2.3 km/s, 12 ps, 1.9%; branch 3 at q = (1/9, 1/7, 0), ×4, 40 cm⁻¹, 3.5 km/s, 2.9 ps, 1.9%; branch 3 at q = (1/9, 1/7, −1/5), ×4, 37 cm⁻¹, 3.4 km/s, 3.0 ps, 1.8%. The modes nearest Γ also stand for the longer waves that the mesh misses, so their shares, and those of the lowest frequencies, depend on the mesh. The four-phonon rates are sampled at random, so the lifetime and share of a mode that is scattered mostly that way can be far off.", "It would be 38% higher without four-phonon scattering, the same with one isotope of each element, and the same by relaxation times, which treat every collision as resisting the flow. Tunnelling between modes gives 42% of it, or 0.34 W/(m K), which is left out of the shares of the heat above. Our own correction for the longest sound waves, which phono3py's mesh samples poorly, gives 7% of the conductivity. In grains of 100 nm, whose walls scatter every phonon, it is 0.78 W/(m K), or 95% as much. That includes 0.34 W/(m K) of tunnelling, which was calculated again with the walls' scattering added to the modes' widths. Of the heat in those grains, tunnelling aside, half is carried below 50 cm⁻¹ and nine tenths below 670, and the lowest three branches carry 54%. With tunnelling, the conductivity within such a grain is 0.76 W/(m K) along a, 0.89 along b and 0.71 along c. Tunnelling isn't calculated again for the mean values without four-phonon scattering and with one isotope of each element, but is held at 0.34 W/(m K).", "By the fitted force constants, the lowest optical mode at Γ is 43 cm⁻¹, moving the atoms mostly along a, with 61% of its kinetic energy on Np, 25% on O (11% on O1) and 14% on K (11% on K2); and the lowest mode of the waves that double the cell, at q = (1/2, 0, 1/2), is 30 cm⁻¹, with 47% of its kinetic energy on K (37% on K1), 39% on O (21% on O1 and 16% on O3) and 14% on Np. Under 40 cm⁻¹ the fit can be off by tens of cm⁻¹, and can hide a weak instability. A mode can be low because its atoms are heavy, so these shares needn't show which atom is held most loosely.", "At 600 K its phonons are strongly damped. Heat then also shifts their frequencies, which is left out, and can change the value by a third or more.", "A separate calculation of its harmonic spectrum, by frozen waves, found no imaginary mode at its own wavevectors."]}, "run_times": {"this_property": ["Drawing of randomly displaced supercells: 2 s on 4 vCPUs (AMD EPYC).", "r²SCAN single point, 74 runs: from 36 s (60 atoms, 2×2×2 k-mesh) to 6.3 min (100 atoms, 12 k-points) on 16 vCPUs (Intel Xeon), summing to 2.5 h.", "r²SCAN DFPT permittivity and Born charges with their ground state (20 atoms, 72 k-points, 288-point k-mesh for the field's response in a reduced basis): 5.8 min on 16 vCPUs (Intel Xeon).", "phono3py and FourPhonon, phonon Boltzmann transport with three-phonon scattering and randomly sampled four-phonon processes, after a fit of force constants to given forces (20 atoms, 315 three-phonon q-points): 6.3 min on 16 vCPUs (AMD EPYC).", "Together these used 44 vCPU-hours."]}}